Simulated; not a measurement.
{"formula": "TaIrZn", "space_group": "Cmcm", "property": "Bader charges", "method": {"name": "r²SCAN, with Bader's analysis of the density", "program": "our DFT code", "known_error": "In our tests on over 100 crystals, our DFT code's and VASP's mean charges of an element differed by 0.01 e in the median, and by about 0.3 e at most, in perchlorates, where our DFT code's match a calculation with all the electrons."}, "notes": ["A Bader charge is not an oxidation state: in a salt it's usually smaller, and in an alloy it also counts how the atoms share the space.", "Our own script averages the atoms' charges, and gives any maximum of the density on a bond between two like atoms of a non-metal or metalloid to those atoms.", "Electrons between the atoms, as in an electride, count as an atom's unless the density has a maximum there.", "The values leave out spin–orbit coupling."], "values": {"mean_charges_e": {"Ta": 1.57, "Ir": -1.74, "Zn": 0.17}, "mean_basin_volumes_Å3": {"Ta": 13.4, "Ir": 21.5, "Zn": 12.1}}, "structure": {"cell": {"a": 4.249, "b": 8.738, "c": 5.064}, "sites": [["Ta", "4c", 0, 0.2885, 0.25], ["Ir", "4c", 0, 0.6101, 0.25], ["Zn", "4a", 0, 0, 0]], "relaxed_in": "r²SCAN", "starting_structure": "a calculated one, made by putting other elements into a structure from the Materials Project or the Crystallography Open Database and relaxing it with the learned potential PET-OMat"}, "ground_state": {"method": "r²SCAN", "program": "our DFT code", "energy_above_hull_meV_per_atom": 0, "magnetic_order": "none"}, "run_times": {"this_property": ["Our DFT code, r²SCAN single point with Bader charges (6 atoms, 960 k-points): 35 s on 4 vCPUs (AMD EPYC)."]}}